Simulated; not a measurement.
{"formula": "BaMg3(CO3)4", "space_group": "R32", "property": "point defect", "of": {"defect": "interstitial H"}, "method": {"name": "HSE06 supercell at one k-point, with the atoms held where r²SCAN left them after a search in PBEsol, and corrected for its size", "program": "VASP 6.6.1, with our DFT code for the band gap and the permittivities, and pydefect 0.10.1 for the correction", "known_error": "Hydrogen's levels were 0.09 eV from measured ones on average in eight semiconductors, though in wide gaps it came out deep where a shallow state is also seen."}, "notes": ["Charges from +1 to −1 were calculated, in a supercell of 80 atoms whose images lie 9.6 Å apart. There, at one mean-value k-point, away from Γ, VASP relaxed eleven defect structures with PBEsol, and then, with r²SCAN, the best at each charge that the defect held. A relaxation stops, often at its first step in the second functional, once it is predicted to gain under 4 meV more in the first or 8 meV in the second, and that gain is counted. One that runs out of steps may have up to 50 meV left. The size correction (after Kumagai and Oba) uses a static permittivity of 8 to 20 by axis.", "Only its likeliest places were calculated, so a lower one may have been missed. Only the nearest neighbours are listed, so longer bonds may be left out.", "The remaining notes are on the crystal's structure and ground state.", "The gap in r²SCAN is typically 20 to 30% too narrow, by our tests."], "caution": "Some of these results are doubtful; see the notes after them.", "values": {"host_band_gap_eV": 6.81, "stable_charges": [1, -1], "transition_levels": [{"charges": "+1/-1", "above_valence_band_eV": 3.67, "below_conduction_band_eV": 3.14}]}, "structure": {"cell": {"a": 9.638, "c": 8.128}, "sites": [["Ba", "3a", 0, 0, 0], ["Mg", "9d", 0.5488, 0, 0], ["C", "3b", 0, 0, 0.5], ["C", "9e", 0.4496, 0, 0.5], ["O", "9e", 0.5854, 0, 0.5], ["O", "9e", 0.8659, 0, 0.5], ["O", "18f", 0.0121, 0.2164, 0.2007]], "relaxed_in": "r²SCAN", "starting_structure": "a calculated one from the Alexandria database"}, "ground_state": {"method": "r²SCAN", "program": "our DFT code", "energy_above_hull_meV_per_atom": 36, "magnetic_order": "none"}, "notes_on_the_results": {"notes": ["VASP then ran HSE06 on three of the defect's structures and on the perfect cell, with the atoms held. Those are the states that were stable in r²SCAN or might become so, and the hybrid hasn't tested any other charge. The valence-band top is the perfect cell's highest level, moved by r²SCAN's step from its k-point to the true top, and the gap of 6.8 eV is HSE06's by our DFT code.", "As the Fermi level rises through the gap, the defect's charge goes from +1 to −1. (+1/−1) lies 3.67 eV above the valence-band top and 3.14 eV below the conduction-band bottom. It takes more than one electron at once (negative U), and there the charge 0 lies 1.20 eV higher.", "Counting from the valence-band top, the study from r²SCAN's energies, in the same gap, has (+1/−1) at 3.59 eV.", "At a charge of +1, it has 1 O at 1.03 Å. At a charge of −1, it has 1 C at 1.11 Å.", "HSE06 often makes so wide a gap too narrow, by a few tenths of an eV or, in the widest, by over 2 eV, so levels may lie further from one edge or both than is given, and one just inside the true gap may be missed."]}, "run_times": {"this_property": ["Our DFT code, r²SCAN single point (20 atoms, 54 k-points): 11 s on 4 vCPUs (AMD EPYC).", "Our DFT code, HSE06 single point with band energies (20 atoms, 3×3×3 k-mesh, bands at 4 k-points): 45 s on 16 vCPUs (AMD EPYC).", "Our DFT code, r²SCAN single point with band energies (20 atoms, 100 k-points, bands at 4 k-points): 13 s on 4 vCPUs (AMD EPYC).", "Our DFT code, r²SCAN DFPT Γ-point phonons, permittivity and Born charges with their ground state (20 atoms, 54 k-points, further k-points of its own for the field's response): 33 s on 16 vCPUs (AMD EPYC).", "pydefect, finite-size charge corrections, 13 runs: 2 s each on 4 vCPUs (Intel Xeon), summing to 26 s.", "Its runs, timed or not, include those on the perfect crystal, and the semilocal search for the defect's structures."]}}